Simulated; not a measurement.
{"series": "Core levels after adsorption of Si(OEt)4 on β-Si₃N₄(0001)", "what_changes": "how the surface is ended", "about": "These values are gathered from the members' own records, and the series may have further members that aren't given here. A pair of members is compared in the methods that have both. The methods disagree on it if two put it in opposite orders, each by more than any stated margin, and it's otherwise too close to tell if one is within that margin. Signs are counted likewise. A percentage is null where the mean size is within the margin. Agreement between methods doesn't show that they're right.", "quantities": [{"quantity": "Si 2p3/2 binding energy from the clean face's vacuum level, in eV", "methods_and_checks": ["Plane-wave PAW DFT in VASP 6.6.1, as the difference of total energies with and without a core hole, corrected on a surface for the hole's periodic images. Each functional takes the same structure, which r²SCAN+rVV10 in our DFT code relaxed, mostly from a learned potential's proposal. Each element's binding energies are tied to one measured line, so the functionals' agreement on their size shows little, and it's their changes between members that test them. The runs have a frozen core, and on our test molecules r²SCAN's 2p shifts of Al, Si, P and S were on average 6 to 7% larger than all-electron PySCF's, by up to 0.6 eV, and some metals' were off by as large a share or more. A small shift whose initial- and final-state parts nearly cancel can be off by a larger one. A member with unlike atoms of an element gives the sort that its note names. Unless the quantity names an element, that atom can be of another element from one member to the next, as the one that binds comes first. Outside metals each face has its own zero, its vacuum level, so a change of binding energy between faces includes that of their potentials, and spectra wouldn't show it as it stands. Members can differ in their site and coverage, and their own records have the known errors."], "members": [{"member": "bare β-Si₃N₄(0001)", "note": "2p3/2 of Si in Si(OEt)4, bonded to 4 O, and to N of the surface; its own record has a doubt; its sort is unchecked against measurements", "r²SCAN": 108.63, "HSE06": 108.66, "PBEsol": 108.41}, {"member": "β-Si₃N₄(0001) with 6.0 NH₂ and 6.0 NH per nm²", "note": "2p3/2 of Si in Si(OEt)4 (which has no bond to the surface), bonded to 4 O; its sort is unchecked against measurements", "r²SCAN": 106.9, "HSE06": 106.93, "PBEsol": 106.72}], "agreement": {"margin": 0.1, "all methods": {"on_each_member's_sign": {"agree": 2, "disagree": 0}, "on_each_pair's_order": {"agree": 1, "disagree": 0}}, "HSE06 against r²SCAN": {"on_each_member's_sign": {"agree": 2, "disagree": 0}, "on_each_pair's_order": {"agree": 1, "disagree": 0}, "mean_difference": 0.03, "mean_absolute_difference_as_percent_of_the_mean_size": 0.0, "mean_absolute_difference_in_changes_between_members_as_percent_of_their_mean_size": 0.0}, "PBEsol against r²SCAN": {"on_each_member's_sign": {"agree": 2, "disagree": 0}, "on_each_pair's_order": {"agree": 1, "disagree": 0}, "mean_difference": -0.2, "mean_absolute_difference_as_percent_of_the_mean_size": 0.2, "mean_absolute_difference_in_changes_between_members_as_percent_of_their_mean_size": 2.3}}}, {"quantity": "shift from free Si(OEt)4's Si bonded to 4 O, in eV", "methods_and_checks": ["Plane-wave PAW DFT in VASP 6.6.1, as the difference of total energies with and without a core hole, corrected on a surface for the hole's periodic images. Each functional takes the same structure, which r²SCAN+rVV10 in our DFT code relaxed, mostly from a learned potential's proposal. Each element's binding energies are tied to one measured line, so the functionals' agreement on their size shows little, and it's their changes between members that test them. The runs have a frozen core, and on our test molecules r²SCAN's 2p shifts of Al, Si, P and S were on average 6 to 7% larger than all-electron PySCF's, by up to 0.6 eV, and some metals' were off by as large a share or more. A small shift whose initial- and final-state parts nearly cancel can be off by a larger one. A member with unlike atoms of an element gives the sort that its note names. Unless the quantity names an element, that atom can be of another element from one member to the next, as the one that binds comes first. Outside metals each face has its own zero, its vacuum level, so a change of binding energy between faces includes that of their potentials, and spectra wouldn't show it as it stands. Members can differ in their site and coverage, and their own records have the known errors."], "members": [{"member": "bare β-Si₃N₄(0001)", "note": "2p3/2 of Si in Si(OEt)4, bonded to 4 O, and to N of the surface; counted from free Si(OEt)4's Si bonded to 4 O; its own record has a doubt; its sort is unchecked against measurements", "r²SCAN": 1.13, "HSE06": 1.11, "PBEsol": 1.05}, {"member": "β-Si₃N₄(0001) with 6.0 NH₂ and 6.0 NH per nm²", "note": "2p3/2 of Si in Si(OEt)4 (which has no bond to the surface), bonded to 4 O; counted from free Si(OEt)4's Si bonded to 4 O; its sort is unchecked against measurements", "r²SCAN": -0.6, "HSE06": -0.61, "PBEsol": -0.64}], "agreement": {"margin": 0.1, "all methods": {"on_each_member's_sign": {"agree": 2, "disagree": 0}, "on_each_pair's_order": {"agree": 1, "disagree": 0}}, "HSE06 against r²SCAN": {"on_each_member's_sign": {"agree": 2, "disagree": 0}, "on_each_pair's_order": {"agree": 1, "disagree": 0}, "mean_difference": -0.015, "mean_absolute_difference_as_percent_of_the_mean_size": 1.7, "mean_absolute_difference_in_changes_between_members_as_percent_of_their_mean_size": 0.6}, "PBEsol against r²SCAN": {"on_each_member's_sign": {"agree": 2, "disagree": 0}, "on_each_pair's_order": {"agree": 1, "disagree": 0}, "mean_difference": -0.06, "mean_absolute_difference_as_percent_of_the_mean_size": 6.9, "mean_absolute_difference_in_changes_between_members_as_percent_of_their_mean_size": 2.3}}}, {"quantity": "O 1s binding energy from the clean face's vacuum level, in eV", "methods_and_checks": ["Plane-wave PAW DFT in VASP 6.6.1, as the difference of total energies with and without a core hole, corrected on a surface for the hole's periodic images. Each functional takes the same structure, which r²SCAN+rVV10 in our DFT code relaxed, mostly from a learned potential's proposal. Each element's binding energies are tied to one measured line, so the functionals' agreement on their size shows little, and it's their changes between members that test them. The runs have a frozen core, and on our test molecules r²SCAN's 2p shifts of Al, Si, P and S were on average 6 to 7% larger than all-electron PySCF's, by up to 0.6 eV, and some metals' were off by as large a share or more. A small shift whose initial- and final-state parts nearly cancel can be off by a larger one. A member with unlike atoms of an element gives the sort that its note names. Unless the quantity names an element, that atom can be of another element from one member to the next, as the one that binds comes first. Outside metals each face has its own zero, its vacuum level, so a change of binding energy between faces includes that of their potentials, and spectra wouldn't show it as it stands. Members can differ in their site and coverage, and their own records have the known errors."], "members": [{"member": "bare β-Si₃N₄(0001)", "note": "1s of O in Si(OEt)4, bonded to C and Si, and to Si of the surface; the mean of 1 at 538.57 and 1 at 539.17 in r²SCAN; its own record has a doubt; its sort is unchecked against measurements", "r²SCAN": 538.87, "HSE06": 538.83, "PBEsol": 538.94}, {"member": "β-Si₃N₄(0001) with 6.0 NH₂ and 6.0 NH per nm²", "note": "1s of O in Si(OEt)4 (which has no bond to the surface), bonded to C and Si; its sort is unchecked against measurements", "r²SCAN": 537.05, "HSE06": 537.02, "PBEsol": 537.11}], "agreement": {"margin": 0.1, "all methods": {"on_each_member's_sign": {"agree": 2, "disagree": 0}, "on_each_pair's_order": {"agree": 1, "disagree": 0}}, "HSE06 against r²SCAN": {"on_each_member's_sign": {"agree": 2, "disagree": 0}, "on_each_pair's_order": {"agree": 1, "disagree": 0}, "mean_difference": -0.035, "mean_absolute_difference_as_percent_of_the_mean_size": 0.0, "mean_absolute_difference_in_changes_between_members_as_percent_of_their_mean_size": 0.5}, "PBEsol against r²SCAN": {"on_each_member's_sign": {"agree": 2, "disagree": 0}, "on_each_pair's_order": {"agree": 1, "disagree": 0}, "mean_difference": 0.065, "mean_absolute_difference_as_percent_of_the_mean_size": 0.0, "mean_absolute_difference_in_changes_between_members_as_percent_of_their_mean_size": 0.5}}}, {"quantity": "shift from free Si(OEt)4's O bonded to C and Si, in eV", "methods_and_checks": ["Plane-wave PAW DFT in VASP 6.6.1, as the difference of total energies with and without a core hole, corrected on a surface for the hole's periodic images. Each functional takes the same structure, which r²SCAN+rVV10 in our DFT code relaxed, mostly from a learned potential's proposal. Each element's binding energies are tied to one measured line, so the functionals' agreement on their size shows little, and it's their changes between members that test them. The runs have a frozen core, and on our test molecules r²SCAN's 2p shifts of Al, Si, P and S were on average 6 to 7% larger than all-electron PySCF's, by up to 0.6 eV, and some metals' were off by as large a share or more. A small shift whose initial- and final-state parts nearly cancel can be off by a larger one. A member with unlike atoms of an element gives the sort that its note names. Unless the quantity names an element, that atom can be of another element from one member to the next, as the one that binds comes first. Outside metals each face has its own zero, its vacuum level, so a change of binding energy between faces includes that of their potentials, and spectra wouldn't show it as it stands. Members can differ in their site and coverage, and their own records have the known errors."], "members": [{"member": "bare β-Si₃N₄(0001)", "note": "1s of O in Si(OEt)4, bonded to C and Si, and to Si of the surface; the mean of 1 at 1.02 and 1 at 1.61 in r²SCAN; counted from free Si(OEt)4's O bonded to C and Si; its own record has a doubt; its sort is unchecked against measurements", "r²SCAN": 1.31, "HSE06": 1.28, "PBEsol": 1.28}, {"member": "β-Si₃N₄(0001) with 6.0 NH₂ and 6.0 NH per nm²", "note": "1s of O in Si(OEt)4 (which has no bond to the surface), bonded to C and Si; counted from free Si(OEt)4's O bonded to C and Si; its sort is unchecked against measurements", "r²SCAN": -0.51, "HSE06": -0.52, "PBEsol": -0.55}], "agreement": {"margin": 0.1, "all methods": {"on_each_member's_sign": {"agree": 2, "disagree": 0}, "on_each_pair's_order": {"agree": 1, "disagree": 0}}, "HSE06 against r²SCAN": {"on_each_member's_sign": {"agree": 2, "disagree": 0}, "on_each_pair's_order": {"agree": 1, "disagree": 0}, "mean_difference": -0.02, "mean_absolute_difference_as_percent_of_the_mean_size": 2.2, "mean_absolute_difference_in_changes_between_members_as_percent_of_their_mean_size": 1.1}, "PBEsol against r²SCAN": {"on_each_member's_sign": {"agree": 2, "disagree": 0}, "on_each_pair's_order": {"agree": 1, "disagree": 0}, "mean_difference": -0.035, "mean_absolute_difference_as_percent_of_the_mean_size": 3.8, "mean_absolute_difference_in_changes_between_members_as_percent_of_their_mean_size": 0.5}}}, {"quantity": "C 1s binding energy from the clean face's vacuum level, in eV", "methods_and_checks": ["Plane-wave PAW DFT in VASP 6.6.1, as the difference of total energies with and without a core hole, corrected on a surface for the hole's periodic images. Each functional takes the same structure, which r²SCAN+rVV10 in our DFT code relaxed, mostly from a learned potential's proposal. Each element's binding energies are tied to one measured line, so the functionals' agreement on their size shows little, and it's their changes between members that test them. The runs have a frozen core, and on our test molecules r²SCAN's 2p shifts of Al, Si, P and S were on average 6 to 7% larger than all-electron PySCF's, by up to 0.6 eV, and some metals' were off by as large a share or more. A small shift whose initial- and final-state parts nearly cancel can be off by a larger one. A member with unlike atoms of an element gives the sort that its note names. Unless the quantity names an element, that atom can be of another element from one member to the next, as the one that binds comes first. Outside metals each face has its own zero, its vacuum level, so a change of binding energy between faces includes that of their potentials, and spectra wouldn't show it as it stands. Members can differ in their site and coverage, and their own records have the known errors."], "members": [{"member": "bare β-Si₃N₄(0001)", "note": "1s of C in Si(OEt)4, bonded to 2 H, O and C; the mean of 2 at 292.07 and 2 at 292.50 in r²SCAN; its own record has a doubt; its sort is unchecked against measurements", "r²SCAN": 292.28, "HSE06": 292.3, "PBEsol": 292.24}, {"member": "β-Si₃N₄(0001) with 6.0 NH₂ and 6.0 NH per nm²", "note": "1s of C in Si(OEt)4 (which has no bond to the surface), bonded to 2 H, O and C; its sort is unchecked against measurements", "r²SCAN": 291.03, "HSE06": 291.07, "PBEsol": 290.96}], "agreement": {"margin": 0.1, "all methods": {"on_each_member's_sign": {"agree": 2, "disagree": 0}, "on_each_pair's_order": {"agree": 1, "disagree": 0}}, "HSE06 against r²SCAN": {"on_each_member's_sign": {"agree": 2, "disagree": 0}, "on_each_pair's_order": {"agree": 1, "disagree": 0}, "mean_difference": 0.03, "mean_absolute_difference_as_percent_of_the_mean_size": 0.0, "mean_absolute_difference_in_changes_between_members_as_percent_of_their_mean_size": 1.6}, "PBEsol against r²SCAN": {"on_each_member's_sign": {"agree": 2, "disagree": 0}, "on_each_pair's_order": {"agree": 1, "disagree": 0}, "mean_difference": -0.055, "mean_absolute_difference_as_percent_of_the_mean_size": 0.0, "mean_absolute_difference_in_changes_between_members_as_percent_of_their_mean_size": 2.4}}}, {"quantity": "shift from free Si(OEt)4's C bonded to 2 H, O and C, in eV", "methods_and_checks": ["Plane-wave PAW DFT in VASP 6.6.1, as the difference of total energies with and without a core hole, corrected on a surface for the hole's periodic images. Each functional takes the same structure, which r²SCAN+rVV10 in our DFT code relaxed, mostly from a learned potential's proposal. Each element's binding energies are tied to one measured line, so the functionals' agreement on their size shows little, and it's their changes between members that test them. The runs have a frozen core, and on our test molecules r²SCAN's 2p shifts of Al, Si, P and S were on average 6 to 7% larger than all-electron PySCF's, by up to 0.6 eV, and some metals' were off by as large a share or more. A small shift whose initial- and final-state parts nearly cancel can be off by a larger one. A member with unlike atoms of an element gives the sort that its note names. Unless the quantity names an element, that atom can be of another element from one member to the next, as the one that binds comes first. Outside metals each face has its own zero, its vacuum level, so a change of binding energy between faces includes that of their potentials, and spectra wouldn't show it as it stands. Members can differ in their site and coverage, and their own records have the known errors."], "members": [{"member": "bare β-Si₃N₄(0001)", "note": "1s of C in Si(OEt)4, bonded to 2 H, O and C; the mean of 2 at 0.08 and 2 at 0.50 in r²SCAN; counted from free Si(OEt)4's C bonded to 2 H, O and C; its own record has a doubt; its sort is unchecked against measurements", "r²SCAN": 0.29, "HSE06": 0.26, "PBEsol": 0.25}, {"member": "β-Si₃N₄(0001) with 6.0 NH₂ and 6.0 NH per nm²", "note": "1s of C in Si(OEt)4 (which has no bond to the surface), bonded to 2 H, O and C; counted from free Si(OEt)4's C bonded to 2 H, O and C; its sort is unchecked against measurements", "r²SCAN": -0.97, "HSE06": -0.97, "PBEsol": -1.03}], "agreement": {"margin": 0.1, "all methods": {"on_each_member's_sign": {"agree": 2, "disagree": 0}, "on_each_pair's_order": {"agree": 1, "disagree": 0}}, "HSE06 against r²SCAN": {"on_each_member's_sign": {"agree": 2, "disagree": 0}, "on_each_pair's_order": {"agree": 1, "disagree": 0}, "mean_difference": -0.015, "mean_absolute_difference_as_percent_of_the_mean_size": 2.4, "mean_absolute_difference_in_changes_between_members_as_percent_of_their_mean_size": 2.4}, "PBEsol against r²SCAN": {"on_each_member's_sign": {"agree": 2, "disagree": 0}, "on_each_pair's_order": {"agree": 1, "disagree": 0}, "mean_difference": -0.05, "mean_absolute_difference_as_percent_of_the_mean_size": 7.9, "mean_absolute_difference_in_changes_between_members_as_percent_of_their_mean_size": 1.6}}}, {"quantity": "shift from free Si(OEt)4's C bonded to 3 H and C, in eV", "methods_and_checks": ["Plane-wave PAW DFT in VASP 6.6.1, as the difference of total energies with and without a core hole, corrected on a surface for the hole's periodic images. Each functional takes the same structure, which r²SCAN+rVV10 in our DFT code relaxed, mostly from a learned potential's proposal. Each element's binding energies are tied to one measured line, so the functionals' agreement on their size shows little, and it's their changes between members that test them. The runs have a frozen core, and on our test molecules r²SCAN's 2p shifts of Al, Si, P and S were on average 6 to 7% larger than all-electron PySCF's, by up to 0.6 eV, and some metals' were off by as large a share or more. A small shift whose initial- and final-state parts nearly cancel can be off by a larger one. A member with unlike atoms of an element gives the sort that its note names. Unless the quantity names an element, that atom can be of another element from one member to the next, as the one that binds comes first. Outside metals each face has its own zero, its vacuum level, so a change of binding energy between faces includes that of their potentials, and spectra wouldn't show it as it stands. Members can differ in their site and coverage, and their own records have the known errors."], "members": [{"member": "bare β-Si₃N₄(0001)", "note": "1s of C in Si(OEt)4, bonded to 3 H and C; the mean of 3 at 0.39 and 1 at 0.58 in r²SCAN; counted from free Si(OEt)4's C bonded to 3 H and C; its own record has a doubt; its sort is unchecked against measurements", "r²SCAN": 0.43, "HSE06": 0.42, "PBEsol": 0.39}, {"member": "β-Si₃N₄(0001) with 6.0 NH₂ and 6.0 NH per nm²", "note": "1s of C in Si(OEt)4 (which has no bond to the surface), bonded to 3 H and C; counted from free Si(OEt)4's C bonded to 3 H and C; its sort is unchecked against measurements", "r²SCAN": -0.67, "HSE06": -0.68, "PBEsol": -0.72}], "agreement": {"margin": 0.1, "all methods": {"on_each_member's_sign": {"agree": 2, "disagree": 0}, "on_each_pair's_order": {"agree": 1, "disagree": 0}}, "HSE06 against r²SCAN": {"on_each_member's_sign": {"agree": 2, "disagree": 0}, "on_each_pair's_order": {"agree": 1, "disagree": 0}, "mean_difference": -0.01, "mean_absolute_difference_as_percent_of_the_mean_size": 1.8, "mean_absolute_difference_in_changes_between_members_as_percent_of_their_mean_size": 0.0}, "PBEsol against r²SCAN": {"on_each_member's_sign": {"agree": 2, "disagree": 0}, "on_each_pair's_order": {"agree": 1, "disagree": 0}, "mean_difference": -0.045, "mean_absolute_difference_as_percent_of_the_mean_size": 8.2, "mean_absolute_difference_in_changes_between_members_as_percent_of_their_mean_size": 0.9}}}]}